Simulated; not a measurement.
{"formula": "LiAsSe2", "space_group": "Cc", "property": "second-order optical susceptibility", "method": {"name": "r²SCAN perturbation theory to third order, for the electrons at low frequency with the ions held", "program": "The DFT code, with our own scripts for the figures over directions", "known_error": "In our tests on CdTe, ZnGeP₂, GaAs and ZnO, whose gaps in r²SCAN are under 1.5 eV, the largest entries were 1.2, 1.2, 1.35 and 3.2 times those measured with infrared light (ZnO's by Zu et al., arXiv:2304.14532), and a smaller entry was far rougher."}, "notes": ["The response has local fields but no excitons, and keeps r²SCAN's own gap, which is about 1.0 eV on its k-mesh, though a mesh can miss the band edges.", "d is half of χ⁽²⁾, in Voigt's notation with x along a, y along b and z normal to both. Symmetry, and Kleinman's at low frequency, gives the entries that aren't listed, and all change sign in the inverted crystal.", "A powder's d is Kurtz and Perry's root mean square over orientations, which ignores phase matching. The largest d is a size, without its sign."], "caution": "The crystal's structure or ground state is in some doubt; see the notes after the results.", "structure": {"cell": {"a": 12.48, "b": 5.612, "c": 5.637, "beta": 112.72}, "sites": [["Li", "4a", 0, 0.2323, 0], ["As", "4a", 0.2155, 0.283, 0.6711], ["Se", "4a", 0.0136, 0.2634, 0.5193], ["Se", "4a", 0.2574, 0.2869, 0.2768]], "relaxed_in": "r²SCAN", "starting_structure": "a measured one from the Crystallography Open Database"}, "values": {"powder_d_pm_per_V": 166, "largest_d_with_pump_and_harmonic_polarised_alike_pm_per_V": 393, "light_polarised_for_that_d": "at θ = 28° from z and φ = 180° from x", "d_pm_per_V": {"d33": 270, "d13": -136, "d31": 102, "d32": -31.3, "d11": 13.6, "d12": -6.52}, "refractive_indices_for_light_polarised": {"at θ = 59° from z and φ = 0° from x": 2.647, "along b": 3.206, "at θ = 31° from z and φ = 180° from x": 3.304}, "miller_ratio_pm_per_V": 0.28}, "ground_state": {"method": "r²SCAN", "program": "dft", "energy_above_hull_meV_per_atom": 0, "magnetic_order": "none"}, "notes_on_the_results": {"notes": ["Miller's ratio is the powder's d over the cube of the mean linear susceptibility. The run bounds its own numerical error at 0.11 pm/V in an entry of d.", "The remaining notes are on the crystal's structure and ground state.", "Learned potentials relaxed some other structures of this formula and put them higher, and DFT didn't calculate them, so one may still be lower.", "At its size, the gap in r²SCAN is typically 20 to 40% too narrow, by our tests, and can be under half the real one."]}, "run_times": {"this_property": ["r²SCAN DFPT Raman tensors and χ⁽²⁾ with their ground state (8 atoms, 4×4×4 k-mesh, 10×10×10 k-mesh for the density and further k-points of its own for the field's response): 38 min on 16 vCPUs (Intel Xeon)."]}}